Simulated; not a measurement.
{"series": "Permittivity and gap: rutile TiO₂ with 1 M for Ti and 1 interstitial M in 8 formula units, in the lowest arrangement found, stress-free", "what_changes": "M", "about": "These values are gathered from the members' own records, and the series may have further members that aren't given here. A pair of members is compared in the methods that have both. The methods disagree on it if two put it in opposite orders, each by more than any stated margin, and it's otherwise too close to tell if one is within that margin. Signs are counted likewise. A percentage is null where the mean size is within the margin. Agreement between methods doesn't show that they're right.", "quantities": [{"quantity": "1000 over the mean static permittivity", "methods_and_checks": ["DFT in VASP at 0 K, in small ordered cells, from structures that the learned potential PET-MAD proposed. Each functional has its own relaxations. A ferroelectric cell's permittivity is that of one frozen domain. So a dopant or strain that makes it more polar can lower it here, and yet raise it at room temperature, by bringing the Curie point nearer. No such permittivity has a check against measurements. Of the checks against measurements that bear on such cells, r²SCAN+rVV10 passed 1 and missed 3, as the members' records say. It missed the check of changes with doping and alloying. A doped cell is one arrangement in one shape of cell, either of which can decide the sign of a change. Undoped rutile TiO₂ is much too soft here. Its permittivity in r²SCAN+rVV10 is about 270 along a and 440 along c, against a measured 90 and 167 at room temperature, and 115 and 251 at 4 K (Samara and Peercy). So it probably turns polar too readily with strain or dopants. In PBEsol even the stress-free crystal distorts, by its vibration at (½, ½, ¼), which the real one doesn't."], "members": [{"member": "Be", "note": "By formal charges, its ions' shifts give a polarisation in µC/cm² of 4.8 in r²SCAN+rVV10, 4.4 in PBEsol and 4.2 in the LDA. Its own record lists a doubt.", "r²SCAN+rVV10": 7.2, "PBEsol": 6.2, "LDA": 6.2}, {"member": "Mg", "note": "By formal charges, its ions' shifts give a polarisation in µC/cm² of 18.5 in r²SCAN+rVV10, 9.9 in PBEsol and 17.1 in the LDA. The rutile cell ends in another form in PBEsol than in r²SCAN+rVV10 and the LDA, so their values are for different structures, in which some distances differ by about 1.0 Å or more, even at one volume. Its own record lists a doubt.", "r²SCAN+rVV10": 10.3, "PBEsol": 26.3, "LDA": 12.5}, {"member": "Zn", "note": "By formal charges, its ions' shifts give a polarisation in µC/cm² of 6.4 in r²SCAN+rVV10, 9 in PBEsol and 12 in the LDA. The rutile cell ends in another form in PBEsol than in r²SCAN+rVV10 and the LDA, so their values are for different structures, in which some distances differ by about 0.9 Å or more, even at one volume. Its own record lists a doubt.", "r²SCAN+rVV10": 7.7, "PBEsol": 24.2, "LDA": 9.5}], "agreement": {"margin": 0.4, "all methods": {"on_each_member's_sign": {"agree": 3, "disagree": 0}, "on_each_pair's_order": {"agree": 3, "disagree": 0}}, "PBEsol against r²SCAN+rVV10": {"on_each_member's_sign": {"agree": 3, "disagree": 0}, "on_each_pair's_order": {"agree": 3, "disagree": 0}, "mean_difference": 10.5, "mean_absolute_difference_as_percent_of_the_mean_size": 132.9, "mean_absolute_difference_in_changes_between_members_as_percent_of_their_mean_size": 564.5}, "LDA against r²SCAN+rVV10": {"on_each_member's_sign": {"agree": 3, "disagree": 0}, "on_each_pair's_order": {"agree": 3, "disagree": 0}, "mean_difference": 1.0, "mean_absolute_difference_as_percent_of_the_mean_size": 19.8, "mean_absolute_difference_in_changes_between_members_as_percent_of_their_mean_size": 103.2}}}, {"quantity": "the permittivity between fields of ±1 MV/cm along the most polarisable axis", "methods_and_checks": ["DFT in VASP at 0 K, in small ordered cells, from structures that the learned potential PET-MAD proposed. Each functional has its own relaxations. Of the checks against measurements that bear on such cells, r²SCAN+rVV10 passed none and missed 1, as the members' records say. A doped cell is one arrangement in one shape of cell, either of which can decide the sign of a change."], "members": [{"member": "Be", "note": "The field switches it in every functional. Its own record lists a doubt.", "r²SCAN+rVV10": 261.0, "PBEsol": 305.0, "LDA": 231.0}, {"member": "Mg", "note": "The rutile cell ends in another form in PBEsol than in r²SCAN+rVV10 and the LDA, so their values are for different structures, in which some distances differ by about 1.0 Å or more, even at one volume. Its own record lists a doubt.", "r²SCAN+rVV10": 119.0, "PBEsol": 54.0, "LDA": 101.0}, {"member": "Zn", "note": "The rutile cell ends in another form in PBEsol than in r²SCAN+rVV10 and the LDA, so their values are for different structures, in which some distances differ by about 0.9 Å or more, even at one volume. Its own record lists a doubt.", "r²SCAN+rVV10": 187.0, "PBEsol": 49.7, "LDA": 125.0}], "agreement": {"margin": 6.9, "all methods": {"on_each_member's_sign": {"agree": 3, "disagree": 0}, "on_each_pair's_order": {"agree": 2, "disagree": 0, "too_close_to_tell": 1}}, "PBEsol against r²SCAN+rVV10": {"on_each_member's_sign": {"agree": 3, "disagree": 0}, "on_each_pair's_order": {"agree": 2, "disagree": 0, "too_close_to_tell": 1}, "mean_difference": -52.8, "mean_absolute_difference_as_percent_of_the_mean_size": 43.4, "mean_absolute_difference_in_changes_between_members_as_percent_of_their_mean_size": 127.7}, "LDA against r²SCAN+rVV10": {"on_each_member's_sign": {"agree": 3, "disagree": 0}, "on_each_pair's_order": {"agree": 3, "disagree": 0}, "mean_difference": -36.7, "mean_absolute_difference_as_percent_of_the_mean_size": 19.4, "mean_absolute_difference_in_changes_between_members_as_percent_of_their_mean_size": 31.0}}}, {"quantity": "the gap, in eV", "methods_and_checks": ["DFT in VASP at 0 K, in small ordered cells, from structures that the learned potential PET-MAD proposed. Each functional has its own relaxations, but for the hybrids and any G₀W₀, which are on the r²SCAN+rVV10 structures. Of the checks against measurements that bear on such cells, HSE06 passed 1 and missed none, as the members' records say. A doped cell is one arrangement in one shape of cell, either of which can decide the sign of a change."], "members": [{"member": "Be", "note": "Its own record lists a doubt.", "r²SCAN+rVV10": 2.62, "PBEsol": 2.26, "LDA": 2.22, "HSE06": 3.85, "dielectric-dependent hybrid": 3.65}, {"member": "Mg", "note": "The rutile cell ends in another form in PBEsol than in r²SCAN+rVV10 and the LDA, so their values are for different structures, in which some distances differ by about 1.0 Å or more, even at one volume. Its own record lists a doubt.", "r²SCAN+rVV10": 2.72, "PBEsol": 2.71, "LDA": 2.3, "HSE06": 3.93, "dielectric-dependent hybrid": 3.78}, {"member": "Zn", "note": "The rutile cell ends in another form in PBEsol than in r²SCAN+rVV10 and the LDA, so their values are for different structures, in which some distances differ by about 0.9 Å or more, even at one volume. Its own record lists a doubt.", "r²SCAN+rVV10": 2.41, "PBEsol": 2.44, "LDA": 2.04, "HSE06": 3.65, "dielectric-dependent hybrid": 3.4}], "agreement": {"margin": 0.02, "all methods": {"on_each_member's_sign": {"agree": 3, "disagree": 0}, "on_each_pair's_order": {"agree": 2, "disagree": 1}}, "PBEsol against r²SCAN+rVV10": {"on_each_member's_sign": {"agree": 3, "disagree": 0}, "on_each_pair's_order": {"agree": 2, "disagree": 1}, "mean_difference": -0.113, "mean_absolute_difference_as_percent_of_the_mean_size": 5.2, "mean_absolute_difference_in_changes_between_members_as_percent_of_their_mean_size": 125.8}, "LDA against r²SCAN+rVV10": {"on_each_member's_sign": {"agree": 3, "disagree": 0}, "on_each_pair's_order": {"agree": 3, "disagree": 0}, "mean_difference": -0.397, "mean_absolute_difference_as_percent_of_the_mean_size": 15.4, "mean_absolute_difference_in_changes_between_members_as_percent_of_their_mean_size": 16.1}, "HSE06 against r²SCAN+rVV10": {"on_each_member's_sign": {"agree": 3, "disagree": 0}, "on_each_pair's_order": {"agree": 3, "disagree": 0}, "mean_difference": 1.23, "mean_absolute_difference_as_percent_of_the_mean_size": 47.5, "mean_absolute_difference_in_changes_between_members_as_percent_of_their_mean_size": 9.7}, "dielectric-dependent hybrid against r²SCAN+rVV10": {"on_each_member's_sign": {"agree": 3, "disagree": 0}, "on_each_pair's_order": {"agree": 3, "disagree": 0}, "mean_difference": 1.03, "mean_absolute_difference_as_percent_of_the_mean_size": 39.7, "mean_absolute_difference_in_changes_between_members_as_percent_of_their_mean_size": 22.6}}}]}